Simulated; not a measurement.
{"formula": "Nb2Mn3Sn", "space_group": "P6_3/mmc", "property": "magnetic moments under pressure", "method": {"name": "r²SCAN, from cells of slightly less and more volume with the shape and atoms relaxed, at 0 K", "program": "dft", "known_error": "In our tests of r²SCAN on three strongly magnetic metals, the net moment's fall with pressure was within 12% of the measured one in two of them, but three times too small in YFe₂, and in 29 crystals whose d ln m/d ln V was 1 or more, another meta-GGA found no magnetic order in half, and typically differed by a factor of two in the rest."}, "notes": ["r²SCAN can give V, Cr or Mn moments that are too large, or that the real metal lacks, and may then make it far too soft. In one test, on ten metals in which a third or more of the atoms were of those elements and had at least 1 μB, three bulk moduli were 24 to 43% below the measured ones, and the rest within 18%.", "The values leave out spin–orbit coupling.", "The remaining notes are on the crystal's structure and ground state.", "r²SCAN can give a metal moments that are too large, or that the real one lacks, and can choose the wrong order.", "r²SCAN's large moments on Mn made several metals' volumes over 5% too large in our tests."], "caution": "The crystal's structure or ground state is in some doubt; see the notes after the results.", "values": {"log_moment_slope_with_log_volume": 1.28, "hydrostatic_bulk_modulus_GPa": 120}, "structure": {"cell": {"a": 5.128, "c": 8.55}, "sites": [["Nb", "4f", "1/3", "2/3", 0.0646], ["Mn", "6h", 0.8236, 0.6472, 0.25], ["Sn", "2a", 0, 0, 0]], "relaxed_in": "r²SCAN", "starting_structure": "a guess, made by putting other elements into a structure that a learned potential had relaxed, and scaling its cell"}, "ground_state": {"method": "r²SCAN", "program": "dft", "energy_above_hull_meV_per_atom": 38, "magnetic_order": "antiferromagnetic"}, "notes_on_the_results": {"notes": ["With 2% less and more volume (steps of 0.02 in ln V), and the shape and atoms relaxed, in the same magnetic order, the pressure changes by +2.50 and −2.31 GPa, which is a bulk modulus of 120 GPa. Each 1% of volume changes a by 0.34% and c by 0.31%.", "The integral of the spin density's size, which is 1.85 μB per atom, changes by −2.64% when squeezed and by +2.49% when stretched, so d ln m/d ln V is 1.28.", "The remaining notes are on the crystal's structure and ground state.", "In its magnetic order, a distortion strains the crystal by up to 0.7% and shifts atoms by up to 0.08 Å, which is averaged out in the structure that is given."]}, "run_times": {"this_property": ["r²SCAN relaxation in a fixed cell, 7 runs (24 atoms, 224 k-points, spin-polarised): from 1.9 min (3 steps) to 3.0 min (6 steps) on 16 vCPUs (Intel Xeon), summing to 18 min."]}}